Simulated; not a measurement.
{"formula": "CaMn2O2(PO4)2", "space_group": "Fddd", "property": "a calculation that gave no result", "of": {"calculation": "magnetocrystalline anisotropy", "settings": {"functional": "r2SCAN", "self-consistent": false}}, "method": {"name": "magnetocrystalline anisotropy, for the crystal as relaxed in r²SCAN+U (U = 1.7 eV on Mn)", "program": "dft"}, "notes": ["The remaining notes are on the crystal's structure and ground state.", "In our tests on oxides, the gap in r²SCAN with a U missed measured ones by 0.5 eV on average, and was about as often too wide as too narrow.", "r²SCAN+U can choose the wrong magnetic order, or give one to a crystal that really has none."], "structure": {"origin_choice": 2, "cell": {"a": 7.072, "b": 11.303, "c": 15.801}, "sites": [["Ca", "8a", 0.125, 0.125, 0.125], ["Mn", "16d", 0.5, 0.5, 0.5], ["P", "16g", 0.125, 0.125, 0.3351], ["O", "16g", 0.125, 0.125, 0.5401], ["O", "32h", 0.0481, 0.3667, 0.5265], ["O", "32h", 0.1133, 0.015, 0.8576]], "relaxed_in": "r²SCAN+U (U = 1.7 eV on Mn)", "starting_structure": "a calculated one from the Materials Project"}, "ground_state": {"method": "r²SCAN+U", "program": "dft", "energy_above_hull_meV_per_atom": 90, "magnetic_order": "antiferromagnetic"}, "notes_on_the_results": {"notes": ["The anisotropy is not settled, since the spins' response to spin–orbit coupling comes out unstable. An unstable response may be the method's fault, or the calculated collinear order may be no minimum."]}, "run_times": {"this_calculation": ["r²SCAN single point with force-theorem magnetic anisotropy, stopped by an error, 3 runs (30 atoms, 63 k-points, spin-polarised): 60 s to 2.2 min each on 16 vCPUs (AMD EPYC), summing to 4.6 min."]}}